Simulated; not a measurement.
{"formula": "K2MgMnF6", "space_group": "P4/mmm", "property": "refractive index and optical absorption", "method": {"name": "r²SCAN+U by independent particles, moved to HSE06's gap, without excitons, local fields, phonons or spin–orbit coupling", "program": "dft", "known_error": "We have no test on magnets, and in our tests on 54 other crystals with direct gaps over 1.2 eV, it missed the refractive index measured below the gap by 3% on average."}, "notes": ["In a magnet one shift for all transitions is crude, and those within an ion's own shell, which colour many such crystals, are missing.", "The onsets share the error of HSE06's gap. We have no test on such salts of divalent manganese, and in our tests on ten ionic halides without moments, to which it gave 4 to 6 eV, HSE06 was 1.1 to 2.6 eV narrower than the measured band gap.", "The remaining notes are on the crystal's structure and ground state.", "In our tests on five chlorides and bromides, the gap in r²SCAN with a U was up to 1.5 eV too narrow. We have tested no fluoride, whose gap may be several eV too narrow.", "r²SCAN+U can choose the wrong magnetic order, or give one to a crystal that really has none."], "structure": {"cell": {"a": 5.776, "c": 4.099}, "sites": [["K", "2e", 0, 0.5, 0.5], ["Mg", "1a", 0, 0, 0], ["Mn", "1c", 0.5, 0.5, 0], ["F", "1b", 0, 0, 0.5], ["F", "1d", 0.5, 0.5, 0.5], ["F", "4j", 0.2414, 0.2414, 0]], "relaxed_in": "r²SCAN+U (U = 1.7 eV on Mn)", "starting_structure": "a calculated one, made by putting other elements into a structure from the Materials Project or the Crystallography Open Database and relaxing it with the learned potential PET-OMat"}, "values": {"refractive_index_at_long_wavelengths": 1.44, "electronic_permittivity": 2.08, "refractive_index_at_589_nm": 1.45, "birefringence_at_long_wavelengths": 0.008, "birefringence_at_589_nm": 0.009, "abbe_number": 96, "onset_of_direct_absorption_at_1_per_μm_eV": 6.71, "onset_above_band_gap_eV": 1.07, "onset_of_direct_absorption_at_10_per_μm_eV": 7.83, "direct_absorption_at_589_nm_per_μm": 0, "efficiency_of_an_ideal_solar_cell_0.5_μm_thick_by_direct_absorption_percent": 0.0}, "ground_state": {"method": "r²SCAN+U", "program": "dft", "energy_above_hull_meV_per_atom": 6, "magnetic_order": "antiferromagnetic"}, "notes_on_the_results": {"notes": ["Every transition is moved up by 1.04 eV, which makes the least direct gap 5.77 eV, as in HSE06. The band gap in HSE06 is 5.63 eV, and without phonons nothing is absorbed between the two.", "The transition across r²SCAN+U's least direct gap is forbidden or nearly so: its Kane energy 2|p|²/m is under 0.01 eV. No transition at that point up to 3.0 eV higher has a mean Kane energy of 1 eV.", "Direct absorption that is under 1 per μm, but can still matter in a thick piece, begins at the least direct gap of 5.77 eV.", "Some polarisation reaches 1 per μm at 6.70 eV, and each has done so by 7.01 eV. But they don't all reach it at once until 7.70 eV. By axis, it is first reached at 6.70 eV across c and 7.01 eV along c.", "Up to 13 eV, the mean ε₂, smoothed by 0.1 eV, has peaks of 0.41 at 7.9 eV and 1.1 at 10.6 eV."]}, "run_times": {"this_property": ["HSE06 single point with band energies (20 atoms, 3×3×3 k-mesh, bands at 4 k-points, spin-polarised): 38 s on 16 vCPUs (Intel Xeon).", "r²SCAN+U single point with independent-particle optics (20 atoms, 192 k-points, 48-point k-mesh for the optics, 155 bands, k·p interpolation between the k-points, spin-polarised): 36 s on 16 vCPUs (Intel Xeon).", "r²SCAN+U single point with independent-particle optics (20 atoms, 192 k-points, 1 k-point for the optics, 48 empty bands, spin-polarised): 18 s on 16 vCPUs (Intel Xeon).", "Together these used 25 vCPU-minutes."]}}